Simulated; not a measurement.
{"formula": "La8Rh5Ir", "space_group": "I-4", "property": "plasma frequency and Fermi velocity", "method": {"name": "r²SCAN", "program": "The DFT code and BoltzTraP2 26.3.1", "known_error": "In our tests on 28 metals, its plasma frequencies missed the measured ones by 13% in the median and were mostly too high, most of all in the magnets Fe and FeSn, at 1.7 and 2.6 times the measured."}, "notes": ["BoltzTraP2 interpolated the bands from 657 irreducible k-points. The sums over the Fermi surface are at 300 K, without spin–orbit coupling. The plasma frequency is Drude's, unscreened. All electrons are taken to have one mean free path λ, which isn't calculated. Correlations that make electrons heavier are left out."], "structure": {"cell": {"a": 8.995, "c": 8.991}, "sites": [["La", "8g", 0.0516, 0.3043, 0.9305], ["La", "8g", 0.0544, 0.197, 0.3225], ["Rh", "2a", 0, 0, 0], ["Rh", "8g", 0.1238, 0.2502, 0.6274], ["Ir", "2c", 0, 0.5, 0.25]], "relaxed_in": "r²SCAN", "starting_structure": "a calculated one from the Alexandria database"}, "values": {"plasma_frequency_eV": 2.24, "rms_fermi_velocity_1e5_m_per_s": 2.45, "resistivity_times_mean_free_path_1e-16_ohm_m2": 27.2, "lowest_plasma_frequency_eV": 2.21, "highest_plasma_frequency_eV": 2.29, "resistivity_times_mean_free_path_along_best_axis_1e-16_ohm_m2": 26.0, "resistivity_times_mean_free_path_along_worst_axis_1e-16_ohm_m2": 27.8}, "ground_state": {"method": "r²SCAN", "program": "dft", "energy_above_hull_meV_per_atom": 5, "magnetic_order": "none"}, "notes_on_the_results": {"notes": ["The plasma frequency is 2.21 eV in the ab plane and 2.29 along c, with a root mean square of 2.24. On their own k-mesh, these sums have 0.83 states per eV and atom at the Fermi level.", "The resistivity times λ is 27.8 × 10⁻¹⁶ Ω m² in the ab plane and 26.0 along c, with a harmonic mean of 27.2."]}, "run_times": {"this_property": ["r²SCAN single point with band energies, 7 runs (14 atoms, 108 k-points): from 23 s (bands at 36 k-points) to 2.0 min (bands at 657 k-points) on 16 vCPUs (AMD EPYC), summing to 8.0 min.", "BoltzTraP2, band interpolation and Boltzmann transport, 4 runs (14 atoms, 6 bands): from 4 s (36 irreducible k-points) to 7 s (657 irreducible k-points) on 4 vCPUs (AMD EPYC), summing to 20 s.", "Together these used 2.2 vCPU-hours."]}}